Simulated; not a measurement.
{"formula": "CrCl2", "space_group": "Pnnm", "property": "relaxed structure and ground state", "method": {"name": "BLYP", "program": "dft", "in_general": "The crystal is relaxed with density functional theory in a plane-wave PAW code, using BLYP, a GGA functional, with spin. DFT starts from a learned potential's guess (PET-MAD or PET-OMat) where that lies near the starting structure, and from the starting structure too where the guess goes far. A few collinear magnetic orders are tried wherever a moment survives, and the relaxation keeps the starting symmetry unless such an order lowers it. All this is at 0 K, for perfectly ordered crystals, without zero-point energy, spin–orbit coupling, a Hubbard U or long-range dispersion forces."}, "structure": {"cell": {"a": 11.281, "b": 11.628, "c": 3.433}, "sites": [["Cr", "2a", 0, 0, 0], ["Cl", "4g", 0.3938, 0.403, 0]], "relaxed_in": "BLYP", "starting_structure": "a measured one from the Crystallography Open Database", "before_relaxation": {"space_group": "Pnnm", "cell": {"a": 5.957, "b": 6.621, "c": 3.48}, "sites": [["Cr", "2a", 0, 0, 0], ["Cl", "4g", 0.27, 0.359, 0]]}}, "values": {"volume_Å3_per_atom": 75.05, "density_g_per_cm3": 0.91, "formation_energy_eV_per_atom": -1.086, "band_gap_eV": 1.72, "least_direct_gap_eV": 1.72, "magnetic_order": "antiferromagnetic", "net_spin_moment_μB_per_formula_unit": 0.0, "largest_atomic_spin_moment_μB": 3.32}, "measured": ["The calculation began from the structure of COD 2310476 (Tracy et al., Acta Crystallographica 14, 927, 1961)."], "notes_on_the_results": {"notes": ["Relaxed CrCl₂: space group Pnnm, 6 atoms in the primitive cell, 75.05 Å³ per atom, 0.91 g/cm³", "Neighbours: Cr has 4 Cl at 2.38 Å [CrCl₄ square]. Cl has 2 Cr at 2.38 Å (92° apart). The shortest Cr–Cr distance is 3.43 Å.", "The strongest bonds, judged by their lengths, form chains, and the shortest contact between those is Cr–Cl at 6.46 Å.", "DFT ends in this structure from a learned potential's guess, which lay near the starting structure.", "Formation energy: −1.086 eV per atom, from antiferromagnetic bcc Cr (space group Im-3m) and Cl₂ molecules.", "Magnetism: antiferromagnetic, with no net moment. Spins are opposed in all of the Cr–Cr pairs at 3.43 Å. The spins form (001) layers 1.7 Å apart, two up and two down. The moments within atomic spheres, whose radii are about 0.4 of each atom's shortest bond and so grow with it, are Cr ±3.32 μB.", "This is the lowest state found from 11 collinear starts. On the structure relaxed from parallel spins, rougher runs with fewer k-points give the states these energies in meV per Cr, by the share of Cr–Cr pairs that are opposed: this order (all at 3.48 Å and half at 8.21 Å), −24; half at 3.48 Å and 3/4 at 8.21 Å, −13.5; half at 3.48 Å and 1/4 at 8.21 Å, −13.5; none at 3.48 Å and all at 8.21 Å, 0.0; parallel, 0. With each relaxed and with the full k-points, this state lies 27 meV per Cr below parallel spins. The list leaves out further states, from 0.0 up.", "Band gap (BLYP): 1.72 eV, direct. That is in the zone of the magnetic cell, which is twice as large as the crystal's primitive cell and folds its bands."]}, "run_times": {"this_calculation": ["BLYP single point, 14 runs (spin-polarised): from 4 s (6 atoms, 60 k-points) to 8 s (12 atoms, 8 k-points, light settings) on 4 vCPUs (AMD EPYC), summing to 68 s.", "BLYP single point, 2 runs (24 atoms, 12 k-points, spin-polarised, light settings): 8 to 14 s each on 16 vCPUs.", "BLYP relaxation, unconverged (6 atoms, 60 k-points, spin-polarised, 30 steps): 58 s on 4 vCPUs (AMD EPYC).", "BLYP relaxation, 2 runs (spin-polarised): 7 s (6 atoms, 24 k-points, 2 steps) and 31 s (12 atoms, 12 k-points, 8 steps) on 4 vCPUs (AMD EPYC).", "BLYP relaxation, 3 runs (spin-polarised, 2 steps): from 6 s (6 atoms, 96 k-points) to 16 s (12 atoms, 54 k-points) on 16 vCPUs (Intel Xeon), summing to 29 s.", "BLYP single point with band energies, 2 runs (12 atoms, 54 k-points, spin-polarised): 19 s (bands at 47 k-points) and 23 s (bands at 29 k-points) on 16 vCPUs.", "Together these used 36 vCPU-minutes."]}}